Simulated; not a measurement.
{"formula": "Rb3Ag2FeCl9", "space_group": "P-3m1", "property": "plasma frequency and Fermi velocity", "method": {"name": "r²SCAN+U+rVV10 (U = 2.5 eV on Fe)", "program": "The DFT code and BoltzTraP2 26.3.1", "known_error": "In our tests on 28 metals, its plasma frequencies missed the measured ones by 13% in the median and were mostly too high, most of all in the magnets Fe and FeSn, at 1.7 and 2.6 times the measured."}, "notes": ["BoltzTraP2 interpolated the bands from 181 irreducible k-points. The sums over the Fermi surface are at 300 K, without spin–orbit coupling. The plasma frequency is Drude's, unscreened. All electrons are taken to have one mean free path λ, which isn't calculated. Correlations that make electrons heavier are left out.", "These figures depend on the U, and this method can leave a real Mott insulator metallic.", "These are the figures of the magnetic order that is given, and can change much with that order.", "The remaining notes are on the crystal's structure and ground state.", "r²SCAN+U+rVV10 can choose the wrong magnetic order, or give one to a crystal that really has none."], "caution": "Some of these results are doubtful; see the notes after them.", "values": {"plasma_frequency_eV": 1.06, "rms_fermi_velocity_1e5_m_per_s": 3.21, "resistivity_times_mean_free_path_1e-16_ohm_m2": 151, "lowest_plasma_frequency_eV": 0.82, "highest_plasma_frequency_eV": 1.16, "resistivity_times_mean_free_path_along_best_axis_1e-16_ohm_m2": 130, "resistivity_times_mean_free_path_along_worst_axis_1e-16_ohm_m2": 224, "spin_polarisation_of_current_percent": 100}, "structure": {"cell": {"a": 7.122, "c": 8.756}, "sites": [["Rb", "1a", 0, 0, 0], ["Rb", "2d", "1/3", "2/3", 0.322], ["Ag", "2d", "1/3", "2/3", 0.8308], ["Fe", "1b", 0, 0, 0.5], ["Cl", "3e", 0.5, 0, 0], ["Cl", "6i", 0.1589, 0.8411, 0.6566]], "relaxed_in": "r²SCAN+U+rVV10 (U = 2.5 eV on Fe)", "starting_structure": "a calculated one from the Alexandria database"}, "ground_state": {"method": "r²SCAN+U+rVV10", "program": "dft", "energy_above_hull_meV_per_atom": 11, "magnetic_order": "ferromagnetic"}, "notes_on_the_results": {"notes": ["The plasma frequency is 1.16 eV in the ab plane and 0.82 along c, with a root mean square of 1.06.", "The resistivity times λ is 130 × 10⁻¹⁶ Ω m² in the ab plane and 224 along c, with a harmonic mean of 151.", "The mean plasma frequency is 1.06 eV for the majority spin and 0.01 eV for the minority spin, which add in squares. In these sums the two spins have 0.11 and 0.00 states per eV and atom. With one relaxation time, the current's spin polarisation is 100%, in favour of the majority spin.", "In this method it has few carriers, whose number rests on a slight overlap of the bands, so these figures are only rough.", "The remaining notes are on the crystal's structure and ground state.", "The Fe ions lie on a symmetry axis and, by a rough count from the net moment, may have their d level partly filled. Uniform strains that split it led to no clearly lower state, but no run started from a Jahn–Teller distortion that alternates from ion to ion. So r²SCAN+U+rVV10 could have missed a gap that needs such a distortion, or an order of the orbitals or charges.", "The crystal comes out as a metal with its U, which suits insulators: a U favours moments, and an order of charges or orbitals that would open a gap can be missed."]}, "run_times": {"this_property": ["r²SCAN+U+rVV10 single point with band energies, 5 runs (15 atoms, 288 k-points, spin-polarised): from 24 s (bands at 31 k-points) to 2.1 min (bands at 320 k-points) on 16 vCPUs (Intel Xeon), summing to 5.9 min.", "BoltzTraP2, band interpolation and Boltzmann transport, 3 runs (15 atoms, 4 bands): from 3 s (62 irreducible k-points) to 4 s (31 irreducible k-points) on 4 vCPUs (AMD EPYC), summing to 10 s.", "Together these used 95 vCPU-minutes."]}}